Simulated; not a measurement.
{"formula": "CaLaPd4Ge2", "space_group": "P-6m2", "property": "Bader charges", "method": {"name": "r²SCAN, with Bader's analysis of the density", "program": "our DFT code", "known_error": "In our tests on over 100 crystals, our DFT code's and VASP's mean charges of an element differed by 0.01 e in the median, and by about 0.3 e at most, in perchlorates, where our DFT code's match a calculation with all the electrons."}, "notes": ["A Bader charge is not an oxidation state: in a salt it's usually smaller, and in an alloy it also counts how the atoms share the space.", "Our own script averages the atoms' charges, and gives any maximum of the density on a bond between two like atoms of a non-metal or metalloid to those atoms.", "Electrons between the atoms, as in an electride, count as an atom's unless the density has a maximum there."], "values": {"mean_charges_e": {"Ca": 1.43, "La": 1.61, "Pd": -0.71, "Ge": -0.1}, "mean_basin_volumes_Å3": {"Ca": 13.8, "La": 22.0, "Pd": 21.2, "Ge": 20.0}}, "structure": {"cell": {"a": 4.372, "c": 9.717}, "sites": [["Ca", "1a", 0, 0, 0], ["La", "1d", "1/3", "2/3", 0.5], ["Pd", "2g", 0, 0, 0.3066], ["Pd", "2h", "1/3", "2/3", 0.1845], ["Ge", "2i", "2/3", "1/3", 0.2451]], "relaxed_in": "r²SCAN", "starting_structure": "a calculated one from the Open Quantum Materials Database"}, "ground_state": {"method": "r²SCAN", "program": "our DFT code", "energy_above_hull_meV_per_atom": 94, "magnetic_order": "none"}, "run_times": {"this_property": ["Our DFT code, r²SCAN single point with Bader charges (8 atoms, 605 k-points): 68 s on 4 vCPUs (Intel Xeon)."]}}